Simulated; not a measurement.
{"formula": "BaAg6F12", "space_group": "R-3m", "property": "Bader charges", "method": {"name": "r²SCAN, with Bader's analysis of the density", "program": "our DFT code", "known_error": "In our tests on over 100 crystals, our DFT code's and VASP's mean charges of an element differed by 0.01 e in the median, and by about 0.3 e at most, in perchlorates, where our DFT code's match a calculation with all the electrons."}, "notes": ["A Bader charge is not an oxidation state: in a salt it's usually smaller, and in an alloy it also counts how the atoms share the space.", "Our own script averages the atoms' charges, and gives any maximum of the density on a bond between two like atoms of a non-metal or metalloid to those atoms.", "The remaining notes are on the crystal's structure and ground state.", "r²SCAN can choose the wrong magnetic order, or give one to a crystal that really has none."], "caution": "The crystal's structure or ground state is in some doubt; see the notes after the results.", "values": {"mean_charges_e": {"Ag": 1.08, "Ba": 1.73, "F": -0.68}, "mean_basin_volumes_Å3": {"Ag": 16.3, "Ba": 22.1, "F": 13.1}}, "structure": {"cell": {"a": 11.187, "c": 7.666}, "sites": [["Ag", "18h", 0.1249, 0.8751, 0.6556], ["Ba", "3a", 0, 0, 0], ["F", "18f", 0.2468, 0, 0], ["F", "18h", 0.0824, 0.9176, 0.3244]], "relaxed_in": "r²SCAN", "starting_structure": "a calculated one from the Alexandria database"}, "ground_state": {"method": "r²SCAN", "program": "our DFT code", "energy_above_hull_meV_per_atom": 16, "magnetic_order": "antiferromagnetic"}, "notes_on_the_results": {"notes": ["The remaining notes are on the crystal's structure and ground state.", "In r²SCAN, a gap as narrow as this crystal's is often half the real one, or less."]}, "run_times": {"this_property": ["Our DFT code, r²SCAN single point with Bader charges (19 atoms, 175 k-points, spin-polarised): 85 s on 16 vCPUs (AMD EPYC)."]}}